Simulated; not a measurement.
{"formula": "Sr3GeO5", "space_group": "I4/mcm", "property": "band gap", "method": {"name": "HSE06, without phonons or spin–orbit coupling, but for the values that name the coupling", "program": "dft"}, "caution": "The crystal's structure or ground state is in some doubt; see the notes after the results.", "structure": {"cell": {"a": 6.882, "c": 11.233}, "sites": [["Sr", "4a", 0, 0, 0.25], ["Sr", "8h", 0.1803, 0.6803, 0], ["Ge", "4b", 0, 0.5, 0.25], ["O", "4c", 0, 0, 0], ["O", "16l", 0.1408, 0.6408, 0.347]], "relaxed_in": "r²SCAN", "starting_structure": "a guess, made by putting other elements into a known structure and scaling its cell"}, "values": {"band_gap_eV": 4.4, "gap_type": "direct", "valence_top_at": "Γ", "conduction_bottom_at": "Γ", "least_direct_gap_eV": 4.4, "band_gap_with_spin_orbit_eV": 4.4}, "ground_state": {"method": "r²SCAN", "program": "dft", "energy_above_hull_meV_per_atom": 24, "band_gap_eV": 3.43, "magnetic_order": "none"}, "notes_on_the_results": {"notes": ["Spin–orbit coupling doesn't change the gap in r²SCAN on this structure, and so is taken not to change HSE06's.", "The remaining notes are on the crystal's structure and ground state.", "Another structure of this formula, one from the Materials Project in space group P4/ncc, lies 18 meV per atom below the crystal."], "on_the_method": {"known_error": "In our tests on crystals other than halides to which it gave 4 to 6 eV, HSE06 missed 14 measured band gaps by 0.4 eV on average, nearly always too narrow, and 28 edges of absorption by as much, either way."}}, "run_times": {"this_property": ["HSE06 single point with band energies (18 atoms, 3×3×3 k-mesh, bands at 5 k-points): 28 s on 16 vCPUs (AMD EPYC).", "r²SCAN+SOC single point with band energies (18 atoms, 32 k-points, with a search for the band edges over many further k-points): 19 s on 16 vCPUs (AMD EPYC).", "Together these used 13 vCPU-minutes.", "Of these, the runs added for a study of the band edges with spin–orbit coupling (methods run: r²SCAN+SOC) used 5.1 vCPU-minutes.", "A calculation may also rest on runs that weren't added for it."]}}